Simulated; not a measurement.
{"formula": "Fe2NiRh", "space_group": "Cmmm", "property": "electric field gradients and quadrupole couplings", "method": {"name": "r²SCAN", "program": "our DFT code", "known_error": "In our tests on 74 crystals, none a known magnet or with a U, 83 quadrupole couplings lay typically 10% from the measured ones, but small ones can be far off, and in four salts with nearly degenerate d orbitals Fe's Mössbauer splittings were mostly 1.6 to 3 times too large."}, "notes": ["The gradients are for atoms at rest. Vzz is the tensor's principal value of largest size. A coupling is the size of eQVzz/h, for the isotope's tabulated quadrupole moment Q (Stone, IAEA, INDC(NDS)-0833, 2021).", "The gradient at Ni is less sure than the known error says. In our repeats of gradients over 0.3 × 10²¹ V/m² that passed our other checks, our DFT code's and VASP's sizes differed by over a quarter at 17 of 48 sites of Ni and 12 of 44 of Ir, against 4% of all others.", "The gradients are those of the magnetic state, whose order, uneven filling of the orbitals or slight distortion can give a site a gradient or an asymmetry that the structure's symmetry forbids. Where it makes a site's atoms differ, the largest is given. An NQR line leaves out the hyperfine field of that order, which would split it.", "The remaining notes are on the crystal's structure and ground state.", "r²SCAN puts the magnetic metals Cr, Fe and Co too low in energy beside many of their compounds, so one that has been made can seem unstable, most of all where that element is among its competing phases.", "r²SCAN can give a metal moments that are too large, or that the real one lacks, and can choose the wrong order."], "caution": "Some of these results are doubtful; see the notes after them.", "values": {"sites": {"Fe": {"Vzz_1e21_V_per_m2": -2.54, "asymmetry": 0.67}, "Ni": {"Vzz_1e21_V_per_m2": 4.46, "asymmetry": 0.71, "Vzz_axis": "along c (towards a neighbouring Ni)", "isotope": "61Ni", "quadrupole_coupling_size_MHz": 17.5, "highest_NQR_line_MHz": 9.45}, "Rh": {"Vzz_1e21_V_per_m2": -3.25, "asymmetry": 0.31}}}, "structure": {"cell": {"a": 5.423, "b": 6.683, "c": 2.764}, "sites": [["Fe", "4e", 0.25, 0.25, 0], ["Ni", "2c", 0.5, 0, 0.5], ["Rh", "2d", 0, 0, 0.5]], "relaxed_in": "r²SCAN", "starting_structure": "a calculated one from the Alexandria database"}, "ground_state": {"method": "r²SCAN", "program": "our DFT code", "energy_above_hull_meV_per_atom": 89, "magnetic_order": "ferromagnetic"}, "notes_on_the_results": {"notes": ["By Löwdin's projections, Ni's d orbitals hold 8.80 electrons, and dxy + dx²−y² − (dxz + dyz)/2 − dz² is +0.10, with z along the axis of Vzz. These counts move charge from anions to cations, so they compare only between sites with like neighbours, and to about 0.03 electron. A positive imbalance makes Vzz more positive, but uneven p orbitals, which aren't counted, often outweigh it.", "At Fe and Rh, a coarser mesh of k-points may change the gradient by up to a quarter, or by 0.04 × 10²¹ V/m² where it is small.", "The remaining notes are on the crystal's structure and ground state.", "The ground state leaves out spin–orbit coupling, which is strong on Rh, and can change or remove the moments, and with them the order and any gap."]}, "run_times": {"this_property": ["Our DFT code, r²SCAN single point with electric field gradients, 2 runs (4 atoms, spin-polarised): 87 s (7,680 k-points) and 2.9 min (20,286 k-points) on 16 vCPUs.", "Our DFT code, r²SCAN single point (4 atoms, 4,056 k-points, spin-polarised): 54 s on 16 vCPUs (Intel Xeon).", "Together these used 84 vCPU-minutes."]}}